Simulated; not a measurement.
{"formula": "CaReN3", "space_group": "C2/c", "property": "Bader charges", "method": {"name": "r²SCAN, with Bader's analysis of the density", "program": "our DFT code", "known_error": "In our tests on over 100 crystals, our DFT code's and VASP's mean charges of an element differed by 0.01 e in the median, and by about 0.3 e at most, in perchlorates, where our DFT code's match a calculation with all the electrons."}, "notes": ["Sites are numbered by element in the order of the structure's list, and are given only where an element's atoms differ by 0.05 e or more.", "A Bader charge is not an oxidation state: in a salt it's usually smaller, and in an alloy it also counts how the atoms share the space.", "Our own script averages the atoms' charges, and gives any maximum of the density on a bond between two like atoms of a non-metal or metalloid to those atoms.", "The values leave out spin–orbit coupling.", "The remaining notes are on the crystal's structure and ground state.", "The gap in r²SCAN is typically 20 to 30% too narrow, by our tests."], "structure": {"cell": {"a": 10.902, "b": 9.774, "c": 6.191, "beta": 110.21}, "sites": [["Ca", "4e", 0, 0.0865, 0.25], ["Ca", "4e", 0, 0.6994, 0.25], ["Re", "8f", 0.2095, 0.4109, 0.2347], ["N", "8f", 0.1193, 0.1087, 0.6608], ["N", "8f", 0.1358, 0.2524, 0.1654], ["N", "8f", 0.1494, 0.4958, 0.4544]], "relaxed_in": "r²SCAN", "starting_structure": "a calculated one from the Materials Project"}, "values": {"mean_charges_e": {"Ca": 1.58, "Re": 2.34, "N": -1.31}, "charges_of_unlike_sites_e": {"N1": -1.36, "N2": -1.19, "N3": -1.37}, "mean_basin_volumes_Å3": {"Ca": 12.5, "Re": 13.0, "N": 17.3}}, "ground_state": {"method": "r²SCAN", "program": "our DFT code", "energy_above_hull_meV_per_atom": 0, "magnetic_order": "none"}, "run_times": {"this_property": ["Our DFT code, r²SCAN single point with Bader charges (20 atoms, 120 k-points): 15 s on 16 vCPUs (Intel Xeon)."]}}